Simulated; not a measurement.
{"formula": "Mg2Pd2Pt3", "space_group": "C2/m", "property": "electric field gradients and quadrupole couplings", "method": {"name": "r²SCAN", "program": "our DFT code", "known_error": "These runs use's own PAW data, which differ from the ground state's."}, "notes": ["The gradients are for atoms at rest. Vzz is the tensor's principal value of largest size. A coupling is the size of eQVzz/h, for the isotope's tabulated quadrupole moment Q (Stone, IAEA, INDC(NDS)-0833, 2021). A site's number counts its element's sites in the structure's order.", "Spin–orbit coupling is left out, which can move the gradients at and beside Pt. In our tests it moved some heavy elements' by next to nothing, and Bi's in Bi₂Se₃ by over half."], "caution": "Some of these results are doubtful; see the notes after them.", "values": {"sites": {"Mg": {"Vzz_1e21_V_per_m2": 0.48, "asymmetry": 0.6, "isotope": "25Mg", "quadrupole_coupling_size_MHz": 2.29, "highest_NQR_line_MHz": 0.648}, "Pd": {"Vzz_1e21_V_per_m2": 3.89, "asymmetry": 0.18, "isotope": "105Pd", "quadrupole_coupling_size_MHz": 62.1, "highest_NQR_line_MHz": 18.5}, "Pt1": {"Vzz_1e21_V_per_m2": 13.6, "asymmetry": 0.78, "Vzz_axis": "at 51° to its shortest bond (to Mg)"}, "Pt2": {"Vzz_1e21_V_per_m2": -2.95, "asymmetry": 0.43, "Vzz_axis": "at 64° to its shortest bond (to Pt)"}}}, "structure": {"cell": {"a": 8.629, "b": 4.011, "c": 6.307, "beta": 99.97}, "sites": [["Mg", "4i", 0.2945, 0, 0.8437], ["Pd", "4i", 0.4192, 0, 0.2797], ["Pt", "2a", 0, 0, 0], ["Pt", "4i", 0.1382, 0, 0.4276]], "relaxed_in": "r²SCAN", "starting_structure": "a calculated one from the Alexandria database"}, "ground_state": {"method": "r²SCAN", "program": "our DFT code", "energy_above_hull_meV_per_atom": 51, "magnetic_order": "none"}, "notes_on_the_results": {"notes": ["By Löwdin's projections in our DFT code, Pt1's d orbitals hold 9.31 electrons, and dxy + dx²−y² − (dxz + dyz)/2 − dz² is −0.09, with z along the axis of Vzz; Pt2's d orbitals hold 9.17 electrons, and dxy + dx²−y² − (dxz + dyz)/2 − dz² is +0.01, with z along the axis of Vzz. These counts move charge from anions to cations, so they compare only between sites with like neighbours, and to about 0.03 electron. A positive imbalance makes Vzz more positive, but uneven p orbitals, which aren't counted, often outweigh it.", "The gradient at Pd, Pt1 and Pt2 is what is left of large parts that cancel. In our repeats of gradients over 0.3 × 10²¹ V/m² that passed our other checks, our DFT code's and VASP's sizes differed by over a quarter at 3 of 36 sites of Pd.", "At Mg and Pd, a coarser mesh of k-points may change the gradient by up to a quarter, or by 0.04 × 10²¹ V/m² where it is small.", "We haven't compared a gradient at Pt1 and Pt2 with measurement, so the known error doesn't cover it."]}, "run_times": {"this_property": ["Our DFT code, r²SCAN single point with electric field gradients (7 atoms, 3,750 k-points): 41 s on 16 vCPUs (Intel Xeon).", "Our DFT code, r²SCAN single point with electric field gradients on a coarser k-mesh as a check (7 atoms, 1,728 k-points): 2.2 min on 4 vCPUs (Intel Xeon).", "Our DFT code, r²SCAN single point (7 atoms, 784 k-points): 46 s on 4 vCPUs (AMD EPYC).", "Together these used 23 vCPU-minutes."]}}